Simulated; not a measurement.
{"formula": "Li4CaIn8", "space_group": "I4/mmm", "property": "plasma frequency and Fermi velocity", "method": {"name": "r²SCAN", "program": "The DFT code and BoltzTraP2 26.3.1", "known_error": "In our tests on 28 metals, its plasma frequencies missed the measured ones by 13% in the median and were mostly too high, most of all in the magnets Fe and FeSn, at 1.7 and 2.6 times the measured."}, "notes": ["BoltzTraP2 interpolated the bands from 3534 irreducible k-points. The sums over the Fermi surface are at 300 K, without spin–orbit coupling. The plasma frequency is Drude's, unscreened. All electrons are taken to have one mean free path λ, which isn't calculated. Correlations that make electrons heavier are left out."], "values": {"plasma_frequency_eV": 4.89, "rms_fermi_velocity_1e5_m_per_s": 7.12, "resistivity_times_mean_free_path_1e-16_ohm_m2": 16.7, "lowest_plasma_frequency_eV": 4.23, "highest_plasma_frequency_eV": 5.99, "resistivity_times_mean_free_path_along_best_axis_1e-16_ohm_m2": 12.7, "resistivity_times_mean_free_path_along_worst_axis_1e-16_ohm_m2": 19.8}, "structure": {"cell": {"a": 9.802, "c": 5.986}, "sites": [["Li", "8f", 0.25, 0.25, 0.25], ["Ca", "2a", 0, 0, 0], ["In", "8i", 0.3397, 0, 0], ["In", "8j", 0.276, 0.5, 0]], "relaxed_in": "r²SCAN", "starting_structure": "a calculated one from the Alexandria database"}, "ground_state": {"method": "r²SCAN", "program": "dft", "energy_above_hull_meV_per_atom": 42, "magnetic_order": "none"}, "notes_on_the_results": {"notes": ["The plasma frequency is 4.23 eV in the ab plane and 5.99 along c, with a root mean square of 4.89. On their own k-mesh, these sums have 0.40 states per eV and atom at the Fermi level.", "The resistivity times λ is 19.8 × 10⁻¹⁶ Ω m² in the ab plane and 12.7 along c, with a harmonic mean of 16.7."]}, "run_times": {"this_property": ["r²SCAN single point with band energies (13 atoms, 160 k-points, bands at 36 k-points): 28 s on 4 vCPUs (Intel Xeon).", "r²SCAN single point with band energies, 11 runs (13 atoms, 160 k-points): from 6 s (bands at 84 k-points) to 83 s (bands at 320 k-points) on 16 vCPUs, summing to 6.7 min.", "BoltzTraP2, band interpolation and Boltzmann transport, 5 runs (13 atoms, 6 bands): from 8 s (36 irreducible k-points) to 17 s (1,269 irreducible k-points) on 4 vCPUs (AMD EPYC), summing to 52 s.", "BoltzTraP2, band interpolation and Boltzmann transport (13 atoms, 6 bands, 3,534 irreducible k-points): 77 s on 32 vCPUs (AMD EPYC).", "Together these used 2.6 vCPU-hours."]}}